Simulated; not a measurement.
{"formula": "K3Na2HgF9", "space_group": "P-3m1", "property": "Bader charges", "method": {"name": "r²SCAN, with Bader's analysis of the density", "program": "our DFT code", "known_error": "In our tests on over 100 crystals, our DFT code's and VASP's mean charges of an element differed by 0.01 e in the median, and by about 0.3 e at most, in perchlorates, where our DFT code's match a calculation with all the electrons."}, "notes": ["Sites are numbered by element in the order of the structure's list, and are given only where an element's atoms differ by 0.05 e or more.", "A Bader charge is not an oxidation state: in a salt it's usually smaller, and in an alloy it also counts how the atoms share the space.", "Our own script averages the atoms' charges, and gives any maximum of the density on a bond between two like atoms of a non-metal or metalloid to those atoms.", "The values leave out spin–orbit coupling.", "The remaining notes are on the crystal's structure and ground state.", "r²SCAN can choose the wrong magnetic order, or give one to a crystal that really has none."], "caution": "The crystal's structure or ground state is in some doubt; see the notes after the results.", "values": {"mean_charges_e": {"K": 0.9, "Na": 0.89, "Hg": 1.77, "F": -0.7}, "charges_of_unlike_sites_e": {"F1": -0.83, "F2": -0.63}, "mean_basin_volumes_Å3": {"K": 20.8, "Na": 7.4, "Hg": 14.1, "F": 16.8}}, "structure": {"cell": {"a": 6.09, "c": 7.603}, "sites": [["K", "1a", 0, 0, 0], ["K", "2d", "1/3", "2/3", 0.2561], ["Na", "2d", "1/3", "2/3", 0.8348], ["Hg", "1b", 0, 0, 0.5], ["F", "3e", 0.5, 0, 0], ["F", "6i", 0.1573, 0.8427, 0.6655]], "relaxed_in": "r²SCAN", "starting_structure": "a calculated one from the Alexandria database"}, "ground_state": {"method": "r²SCAN", "program": "our DFT code", "energy_above_hull_meV_per_atom": 40, "magnetic_order": "ferromagnetic", "kind_of_order_is_decided_in_this_method": false}, "notes_on_the_results": {"notes": ["The remaining notes are on the crystal's structure and ground state.", "The magnetic order is undecided, since the lowest states are too close to rank with confidence.", "The Hg ions lie on a symmetry axis and, by a rough count from the net moment, may have their d level partly filled. Uniform strains that split it led to no clearly lower state, but no run started from a Jahn–Teller distortion that alternates from ion to ion. So r²SCAN could have missed a gap that needs such a distortion, or an order of the orbitals or charges.", "In r²SCAN, a gap as narrow as this crystal's is often half the real one, or less."]}, "run_times": {"this_property": ["Our DFT code, r²SCAN single point with Bader charges (15 atoms, 8×8×8 k-mesh, spin-polarised): 36 s on 16 vCPUs (Intel Xeon)."]}}